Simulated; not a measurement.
{"formula": "Zr6AuIn", "space_group": "P4/mmm", "property": "Bader charges", "method": {"name": "r²SCAN, with Bader's analysis of the density", "program": "our DFT code", "known_error": "In our tests on over 100 crystals, our DFT code's and VASP's mean charges of an element differed by 0.01 e in the median, and by about 0.3 e at most, in perchlorates, where our DFT code's match a calculation with all the electrons."}, "notes": ["Sites are numbered by element in the order of the structure's list, and are given only where an element's atoms differ by 0.05 e or more.", "A Bader charge is not an oxidation state: in a salt it's usually smaller, and in an alloy it also counts how the atoms share the space.", "Our own script averages the atoms' charges, and gives any maximum of the density on a bond between two like atoms of a non-metal or metalloid to those atoms.", "Electrons between the atoms, as in an electride, count as an atom's unless the density has a maximum there.", "The values leave out spin–orbit coupling."], "caution": "The crystal's structure or ground state is in some doubt; see the notes after the results.", "values": {"mean_charges_e": {"Zr": 0.64, "Au": -2.29, "In": -1.54}, "charges_of_unlike_sites_e": {"Zr1": 0.71, "Zr2": 0.56, "Zr3": 0.64}, "mean_basin_volumes_Å3": {"Zr": 19.1, "Au": 29.8, "In": 28.4}}, "structure": {"cell": {"a": 4.415, "c": 8.852}, "sites": [["Zr", "1a", 0, 0, 0], ["Zr", "1b", 0, 0, 0.5], ["Zr", "4i", 0, 0.5, 0.2452], ["Au", "1c", 0.5, 0.5, 0], ["In", "1d", 0.5, 0.5, 0.5]], "relaxed_in": "r²SCAN", "starting_structure": "a calculated one from the Alexandria database"}, "ground_state": {"method": "r²SCAN", "program": "our DFT code", "energy_above_hull_meV_per_atom": 55, "magnetic_order": "none"}, "notes_on_the_results": {"notes": ["The remaining notes are on the crystal's structure and ground state.", "Another structure of this formula, one from Alexandria in space group Pm-3, lies 54 meV per atom below the crystal."]}, "run_times": {"this_property": ["Our DFT code, r²SCAN single point with Bader charges (8 atoms, 512 k-points): 27 s on 4 vCPUs (Intel Xeon)."]}}